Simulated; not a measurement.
{"subject": "A step of wet etching: the Si–N bond of Si(NHSiH₃)₂F–NHSiH₃, attacked in water by OH⁻, with 3 further water molecules", "context": "The cluster is a free molecule that stands for one site of silicon nitride, with no lattice to hold it. The etchant is met in TMAH, KOH and ammonia baths. Clusters and etchants are crossed systematically, so this needn't be a workable etch, and one step's rate isn't a film's etch rate.", "cluster_smiles": "F[Si:1](N[SiH3])(N[SiH3])[NH:2][SiH3]", "etchant_smiles": "[OH-:3]", "numbered_atoms": "1 is the centre, 2 leaves it, and 3 or an atom like it attacks. Protons on N, O, S and halogens are free to move, so the names are of the starting forms.", "total_charge": -1, "method": {"search": "A learned potential (OrbMol-v2), with a correction for the solvent that we fitted to DFT, searched at random for the complexes, intermediates and saddles, with protons passing directly or by way of the other molecules. It kept only paths on which the named etchant breaks the named bond, though a water may bind the centre too, and which leave the cluster's other bonds whole. So an attack by another of the molecules, on another bond or on a capping group may be faster. Most of that search ran on a quicker network that we taught to copy the potential, which then refined the lowest. All structures are closed shells, so no path by way of radicals, or of the solid's own electrons and holes, was searched.", "structures_and_vibrations": "B3LYP-D4 in PySCF, in a C-PCM continuum of water with SMD's radii (but at least 2 Å for metals), then converged the lowest candidates, followed each saddle downhill to both its ends by relaxations in short steps, and gave the vibrations, by differences of its forces. Its basis is def2-SVP on H to F, and def2-TZVP on heavier atoms without the main groups' f functions, with diffuse functions on N, chalcogens and halogens. Every structure, vibration and energy here is from DFT or beyond. ", "energies": "Final energies are single points by PySCF, in the def2-TZVPD basis with density fitting, in SMD's continuum of water at 25 °C, with SMD18's radii for Br and I and at least 2 Å for each metal. Elements past Kr have def2's scalar-relativistic core potentials, and there is no other relativity, no spin–orbit coupling and no counterpoise correction. The second continuum is C-PCM, with 1.2 times the van der Waals radii (1.32 Å for H, and at least 2.4 Å for metals) and no surface tensions. The values in a vacuum are on the same structures. There most ions with two or more negative charges don't bind their last electrons, which only the basis holds in. CCSD(T) is a composite estimate of its basis limit in a vacuum, with ωB97M-V's solvation energy added: Hartree–Fock in quadruple zeta, MP2's correlation extrapolated from triple and quadruple zeta (both by PySCF), and Psi4's DLPNO-CCSD(T) less its local MP2 in triple zeta, with its normal cut-offs, but for a tight one on pairs and looser ones on triples. The bases are jun-cc-pV(n+d)Z for H, B to F and Al to Cl, cc-pwCVnZ for the d block, and aug-cc-pwCVnZ less its highest diffuse shell for the heavier p block, with core potentials from Cu on. The d block's outer cores and the heavier p block's d shells are correlated, and other cores are frozen. On 14 small reactions of ours, the local approximation was 0.014 eV (0.6% of their mean size) from canonical CCSD(T) on average, and at most 0.04 eV (3%), and bound every complex a little too weakly.", "charges_and_bond_orders": "Charges, Wiberg's bond orders (both in intrinsic atomic orbitals) and frontier levels are ωB97M-V's in SMD. Atoms are numbered by their lines in that point's own structure, and angles are in degrees.", "free_energies": "A free energy adds to each method's energy the zero-point and thermal terms of a rigid rotor and harmonic oscillator, with Grimme's free-rotor entropy for soft modes, at 1 mol/L. Each state is the lowest arrangement that was found for it, with no symmetry number or entropy of conformers, so values are for one bond. Changes of conformer and of hydrogen bonds, the moves of protons away from an intermediate's centre or within the reactants' and products' complexes, and a metal's uptake of water are all taken to be fast.", "barriers_and_rates": "The barrier is the largest rise in free energy along the path, from the separate reactants, their complex, or any intermediate that is reached before that rise's top. B3LYP-D4, with estimated thermal terms, judges which minima off the path are so reached. But where such a minimum seemed deep enough to raise the barrier, and its way in lay within about 30 kJ/mol of that top, ωB97M-V at 25 °C settles it for all methods. Every method's barrier is along the path that is lowest by ωB97M-V, which needn't be its own lowest. Rates are Eyring's, with no tunnelling or recrossing. The continuum is that of pure water at 25 °C at every temperature, which is a rough stand-in for a hot or concentrated bath, and its own entropy is counted in the energy. Bringing molecules together costs a gas's entropy here, so a barrier from the separate reactants probably grows too fast with temperature, by roughly 15 kJ/mol in 100 K, and these rates give no reliable activation energy."}, "known_errors": "These calculations missed their check against measurements, in every method. On 31 measured rates of molecules in water, ωB97M-V's barriers are 13 kJ/mol (17%) off on average, which is over a hundredfold in rate. It orders 49 of 53 clearly different pairs of molecules' rates rightly, but its differences are about as far off as the measured ones are large. Against 19 etch rates of Si, Ge and their compounds, each taken as one site's barrier, it's 27 kJ/mol (30%) off, and orders only 16 of 21 clear pairs rightly, so it doesn't predict selectivities. Its 22 activation energies are 30 kJ/mol (51%) too low on average. No molecule tested an oxidation, fluoride's attack on Si, or any bond of Si or Ge but Si–O, and nothing tested HfO₂, ZrO₂, a low-k film or any III–V compound but AlN. For Si–N bonds, ωB97M-V's barriers are 38 kJ/mol (40%) too low on average against six etch rates of silicon nitride, and they wrongly make it faster than silica in dilute HF. Water's own path also runs in such a bath, so a barrier above water's doesn't mean that this etchant slows the step. In our own tests, three new searches in place of the one, with an earlier and less thorough way of following them up, moved 102 barriers by 4 kJ/mol (6%) on average, 13 of them by over 10, and by at most 26. Converging and vibrating the structures again in a triple-zeta basis on every atom moved 21 smaller cases' barriers by 1.2 kJ/mol (1.4%) on average, and by at most 4. The forces leave out the grid's response. Adding it, on a finer grid, moved 34 structures' free energies by 0.3 kJ/mol on average (0.4% of a typical barrier), and by at most 3.", "separate_reactants": {"about": "The zero of every level is the cluster alone at 1 mol/L, and the etchant together with its waters at 1 mol/L, each in the continuum.", "cluster": {"centre": "Si2", "centre's_charge": 1.86, "centre's_neighbours": [{"atoms": "Si2–N7", "group": "NH(Si), which leaves", "length_ang": 1.703, "bond_order": 0.79, "charge": -1.2, "hydrogen_bonds_accepted": 0}, {"atoms": "Si2–F1", "group": "F", "length_ang": 1.627, "bond_order": 0.61, "charge": -0.59, "hydrogen_bonds_accepted": 0, "angle_from_the_leaving_atom": 109}, {"atoms": "Si2–N3", "group": "NH(Si)", "length_ang": 1.703, "bond_order": 0.79, "charge": -1.2, "hydrogen_bonds_accepted": 0, "angle_from_the_leaving_atom": 111}, {"atoms": "Si2–N5", "group": "NH(Si)", "length_ang": 1.704, "bond_order": 0.79, "charge": -1.2, "hydrogen_bonds_accepted": 0, "angle_from_the_leaving_atom": 110}], "highest_filled_eV": -10.02, "lowest_empty_eV": 0.86}, "etchant_with_its_waters": {"molecules": "OH⁻ + 3 H₂O", "highest_filled_eV": -9.85}}, "mechanism": "associative: the centre takes a new group, and the bond breaks afterwards", "lowest_path_found": [{"point": "the reactants' complex", "molecules": "Si₄H₁₂N₃F + OH⁻ + 3 H₂O", "free_energy_at_25_C_kJ_per_mol": {"ωB97M-V": 30.9, "PBE0-D3(BJ)": 28.5, "r²SCAN-D4": 25.2, "LC-ωPBE-D3(BJ)": 35.2, "CCSD(T)": 35.1, "ωB97M-V in C-PCM": 27.8}, "energy_without_thermal_terms_by_ωB97M-V_kJ_per_mol": -30.9, "centre": "Si2", "centre's_charge": 1.84, "centre's_neighbours": [{"atoms": "Si2–N7", "group": "NH(Si), which leaves", "length_ang": 1.697, "bond_order": 0.82, "charge": -1.21, "hydrogen_bonds_accepted": 0}, {"atoms": "Si2–F1", "group": "F", "length_ang": 1.631, "bond_order": 0.6, "charge": -0.59, "hydrogen_bonds_accepted": 0, "angle_from_the_leaving_atom": 109}, {"atoms": "Si2–N3", "group": "NH(Si)", "length_ang": 1.708, "bond_order": 0.79, "charge": -1.2, "hydrogen_bonds_accepted": 1, "angle_from_the_leaving_atom": 112}, {"atoms": "Si2–N5", "group": "NH(Si)", "length_ang": 1.712, "bond_order": 0.77, "charge": -1.2, "hydrogen_bonds_accepted": 0, "angle_from_the_leaving_atom": 111}]}, {"point": "saddle 1", "what": "Between the two ends of its descents, Si2–O12 forms and H31 moves from O12 to O11.", "unstable_mode_per_cm": "111i", "that_mode_mostly_changes": ["Si2–O12"], "free_energy_at_25_C_kJ_per_mol": {"ωB97M-V": 50.1, "PBE0-D3(BJ)": 57.2, "r²SCAN-D4": 46.4, "LC-ωPBE-D3(BJ)": 59.2, "CCSD(T)": 58.0, "ωB97M-V in C-PCM": 48.0}, "energy_without_thermal_terms_by_ωB97M-V_kJ_per_mol": -20.8, "centre": "Si2", "centre's_charge": 1.79, "centre's_neighbours": [{"atoms": "Si2–N7", "group": "NH(Si), which leaves", "length_ang": 1.714, "bond_order": 0.78, "charge": -1.18, "hydrogen_bonds_accepted": 0}, {"atoms": "Si2–F1", "group": "F", "length_ang": 1.688, "bond_order": 0.5, "charge": -0.61, "hydrogen_bonds_accepted": 0, "angle_from_the_leaving_atom": 95}, {"atoms": "Si2–N3", "group": "NH(Si)", "length_ang": 1.724, "bond_order": 0.78, "charge": -1.17, "hydrogen_bonds_accepted": 1, "angle_from_the_leaving_atom": 125}, {"atoms": "Si2–N5", "group": "NH(Si)", "length_ang": 1.72, "bond_order": 0.76, "charge": -1.19, "hydrogen_bonds_accepted": 0, "angle_from_the_leaving_atom": 113}, {"atoms": "Si2–O12", "group": "OH₂", "length_ang": 2.333, "bond_order": 0.2, "charge": -0.79, "hydrogen_bonds_accepted": 0, "angle_from_the_leaving_atom": 85}], "other_changing_bonds": [{"atoms": "O11–H31", "length_ang": 1.505, "bond_order": 0.22}, {"atoms": "O12–H31", "length_ang": 1.04, "bond_order": 0.64}]}, {"point": "intermediate 1", "what": "an adduct", "molecules": "Si₄H₁₃N₃OF⁻ + 3 H₂O", "free_energy_at_25_C_kJ_per_mol": {"ωB97M-V": -17.7, "PBE0-D3(BJ)": -5.8, "r²SCAN-D4": -16.5, "LC-ωPBE-D3(BJ)": -9.3, "CCSD(T)": -14.3, "ωB97M-V in C-PCM": -18.0}, "energy_without_thermal_terms_by_ωB97M-V_kJ_per_mol": -99.0, "centre": "Si2", "centre's_charge": 1.76, "centre's_neighbours": [{"atoms": "Si2–N7", "group": "NH(Si), which leaves", "length_ang": 1.744, "bond_order": 0.73, "charge": -1.18, "hydrogen_bonds_accepted": 0}, {"atoms": "Si2–F1", "group": "F", "length_ang": 1.796, "bond_order": 0.39, "charge": -0.62, "hydrogen_bonds_accepted": 0, "angle_from_the_leaving_atom": 88}, {"atoms": "Si2–N3", "group": "NH(Si)", "length_ang": 1.749, "bond_order": 0.73, "charge": -1.18, "hydrogen_bonds_accepted": 0, "angle_from_the_leaving_atom": 121}, {"atoms": "Si2–N5", "group": "NH(Si)", "length_ang": 1.766, "bond_order": 0.69, "charge": -1.16, "hydrogen_bonds_accepted": 1, "angle_from_the_leaving_atom": 119}, {"atoms": "Si2–O9", "group": "OH", "length_ang": 1.793, "bond_order": 0.53, "charge": -0.85, "hydrogen_bonds_accepted": 2, "angle_from_the_leaving_atom": 91}]}, {"point": "saddle 2", "what": "Between the two ends of its descents, H31 moves from O10 to N7.", "unstable_mode_per_cm": "963i", "that_mode_mostly_changes": ["O10–H31", "N7–H31"], "free_energy_at_25_C_kJ_per_mol": {"ωB97M-V": 18.0, "PBE0-D3(BJ)": 21.3, "r²SCAN-D4": 7.2, "LC-ωPBE-D3(BJ)": 22.2, "CCSD(T)": 24.8, "ωB97M-V in C-PCM": 17.9}, "energy_without_thermal_terms_by_ωB97M-V_kJ_per_mol": -56.6, "note": "By ωB97M-V, with the thermal terms, it lies under a neighbouring minimum, and so is no barrier from that side.", "centre": "Si2", "centre's_charge": 1.77, "centre's_neighbours": [{"atoms": "Si2–N7", "group": "NH₂(Si), which leaves", "length_ang": 1.919, "bond_order": 0.5, "charge": -1.04, "hydrogen_bonds_accepted": 0}, {"atoms": "Si2–F1", "group": "F", "length_ang": 1.777, "bond_order": 0.42, "charge": -0.63, "hydrogen_bonds_accepted": 0, "angle_from_the_leaving_atom": 179}, {"atoms": "Si2–N3", "group": "NH(Si)", "length_ang": 1.754, "bond_order": 0.72, "charge": -1.17, "hydrogen_bonds_accepted": 1, "angle_from_the_leaving_atom": 93}, {"atoms": "Si2–N5", "group": "NH(Si)", "length_ang": 1.737, "bond_order": 0.74, "charge": -1.18, "hydrogen_bonds_accepted": 0, "angle_from_the_leaving_atom": 92}, {"atoms": "Si2–O9", "group": "OH", "length_ang": 1.692, "bond_order": 0.69, "charge": -0.91, "hydrogen_bonds_accepted": 0, "angle_from_the_leaving_atom": 89}], "other_changing_bonds": [{"atoms": "N7–H31", "length_ang": 1.248, "bond_order": 0.48}, {"atoms": "O10–H31", "length_ang": 1.277, "bond_order": 0.38}]}, {"point": "intermediate 2", "what": "an adduct", "molecules": "Si₄H₁₄N₃OF + OH⁻ + 2 H₂O", "free_energy_at_25_C_kJ_per_mol": {"ωB97M-V": 19.9, "PBE0-D3(BJ)": 24.9, "r²SCAN-D4": 12.1, "LC-ωPBE-D3(BJ)": 26.4, "CCSD(T)": 26.3, "ωB97M-V in C-PCM": 18.4}, "energy_without_thermal_terms_by_ωB97M-V_kJ_per_mol": -60.4, "centre": "Si2", "centre's_charge": 1.78, "centre's_neighbours": [{"atoms": "Si2–N7", "group": "NH₂(Si), which leaves", "length_ang": 2.055, "bond_order": 0.39, "charge": -0.95, "hydrogen_bonds_accepted": 0}, {"atoms": "Si2–F1", "group": "F", "length_ang": 1.736, "bond_order": 0.45, "charge": -0.63, "hydrogen_bonds_accepted": 0, "angle_from_the_leaving_atom": 176}, {"atoms": "Si2–N3", "group": "NH(Si)", "length_ang": 1.741, "bond_order": 0.73, "charge": -1.18, "hydrogen_bonds_accepted": 0, "angle_from_the_leaving_atom": 89}, {"atoms": "Si2–N5", "group": "NH(Si)", "length_ang": 1.744, "bond_order": 0.73, "charge": -1.18, "hydrogen_bonds_accepted": 0, "angle_from_the_leaving_atom": 89}, {"atoms": "Si2–O11", "group": "OH", "length_ang": 1.653, "bond_order": 0.76, "charge": -0.96, "hydrogen_bonds_accepted": 0, "angle_from_the_leaving_atom": 92}]}, {"point": "saddle 3", "what": "Between the two ends of its descents, Si2–N7 breaks and H29 moves from O11 to O10.", "unstable_mode_per_cm": "741i", "that_mode_mostly_changes": ["O10–H29", "O11–H29"], "free_energy_at_25_C_kJ_per_mol": {"ωB97M-V": 21.5, "PBE0-D3(BJ)": 25.2, "r²SCAN-D4": 10.4, "LC-ωPBE-D3(BJ)": 28.3, "CCSD(T)": 27.6, "ωB97M-V in C-PCM": 21.1}, "energy_without_thermal_terms_by_ωB97M-V_kJ_per_mol": -50.7, "centre": "Si2", "centre's_charge": 1.78, "centre's_neighbours": [{"atoms": "Si2–N7", "group": "NH₂(Si), which leaves", "length_ang": 2.181, "bond_order": 0.31, "charge": -0.96, "hydrogen_bonds_accepted": 0}, {"atoms": "Si2–F1", "group": "F", "length_ang": 1.725, "bond_order": 0.46, "charge": -0.62, "hydrogen_bonds_accepted": 0, "angle_from_the_leaving_atom": 176}, {"atoms": "Si2–N3", "group": "NH(Si)", "length_ang": 1.738, "bond_order": 0.75, "charge": -1.18, "hydrogen_bonds_accepted": 0, "angle_from_the_leaving_atom": 87}, {"atoms": "Si2–N5", "group": "NH(Si)", "length_ang": 1.741, "bond_order": 0.72, "charge": -1.18, "hydrogen_bonds_accepted": 0, "angle_from_the_leaving_atom": 88}, {"atoms": "Si2–O11", "group": "OH", "length_ang": 1.633, "bond_order": 0.81, "charge": -0.99, "hydrogen_bonds_accepted": 1, "angle_from_the_leaving_atom": 88}], "other_changing_bonds": [{"atoms": "O10–H29", "length_ang": 1.258, "bond_order": 0.39}, {"atoms": "O11–H29", "length_ang": 1.17, "bond_order": 0.46}]}, {"point": "the products' complex", "molecules": "Si₃H₈N₂OF⁻ + SiH₅N + 3 H₂O", "free_energy_at_25_C_kJ_per_mol": {"ωB97M-V": -34.7, "PBE0-D3(BJ)": -31.9, "r²SCAN-D4": -39.0, "LC-ωPBE-D3(BJ)": -27.8, "CCSD(T)": -33.6, "ωB97M-V in C-PCM": -35.1}, "energy_without_thermal_terms_by_ωB97M-V_kJ_per_mol": -101.9, "centre": "Si2", "centre's_charge": 1.83, "centre's_neighbours": [{"atoms": "Si2–N7", "group": "NH₂(Si), which leaves", "length_ang": 3.728, "bond_order": 0, "charge": -1.02, "hydrogen_bonds_accepted": 1}, {"atoms": "Si2–F1", "group": "F", "length_ang": 1.648, "bond_order": 0.57, "charge": -0.6, "hydrogen_bonds_accepted": 0}, {"atoms": "Si2–N3", "group": "NH(Si)", "length_ang": 1.721, "bond_order": 0.75, "charge": -1.2, "hydrogen_bonds_accepted": 0}, {"atoms": "Si2–N5", "group": "NH(Si)", "length_ang": 1.725, "bond_order": 0.73, "charge": -1.2, "hydrogen_bonds_accepted": 0}, {"atoms": "Si2–O11", "group": "O", "length_ang": 1.583, "bond_order": 0.98, "charge": -1.05, "hydrogen_bonds_accepted": 3}]}], "barrier": {"at_25_C_kJ_per_mol": {"ωB97M-V": 50.1, "PBE0-D3(BJ)": 57.2, "r²SCAN-D4": 46.4, "LC-ωPBE-D3(BJ)": 59.2, "CCSD(T)": 58.0, "ωB97M-V in C-PCM": 48.0}, "range_over_the_methods_kJ_per_mol": 12.8, "that_range_as_percent_of_ωB97M-V's_barrier": 26, "by_ωB97M-V_it_runs": "from the separate reactants to saddle 1", "its_parts_by_ωB97M-V_kJ_per_mol": {"energy_in_a_vacuum": -80.5, "the_continuum": 59.7, "zero_point_energy": 11.7, "thermal_enthalpy": -3.3, "minus_T_times_entropy": 62.5}, "the_same_rise_by_the_structures'_B3LYP-D4_kJ_per_mol": 58.0}, "rates": [{"celsius": 25, "barrier_by_ωB97M-V_kJ_per_mol": 50.1, "log10_of_the_rate_per_second_with_1_mol_per_L_of_etchant": {"ωB97M-V": 4.0, "PBE0-D3(BJ)": 2.8, "r²SCAN-D4": 4.7, "LC-ωPBE-D3(BJ)": 2.4, "CCSD(T)": 2.6, "ωB97M-V in C-PCM": 4.4}, "log10_of_the_dilute_rate_constant_from_the_separate_reactants_by_ωB97M-V_L_per_mol_s": 4.0}, {"celsius": 80, "barrier_by_ωB97M-V_kJ_per_mol": 61.4, "log10_of_the_rate_per_second_with_1_mol_per_L_of_etchant": {"ωB97M-V": 3.8, "PBE0-D3(BJ)": 2.7, "r²SCAN-D4": 4.3, "LC-ωPBE-D3(BJ)": 2.4, "CCSD(T)": 2.6, "ωB97M-V in C-PCM": 4.1}}], "net_reaction": {"about": "That bond's reaction with the neutral reagent, between separate molecules in the continuum with no explicit water, each at 1 mol/L but for water, which is pure. Against eight measured equilibria, ωB97M-V's net reactions are 28 kJ/mol (109%) too favourable for the four in which HF replaces a borate's OH, and 6 (47%) off on average for the rest.", "smiles": "F[Si](N[SiH3])(N[SiH3])N[SiH3] + O >> N[SiH3] + O[Si](F)(N[SiH3])N[SiH3]", "free_energy_at_25_C_kJ_per_mol": {"ωB97M-V": -34.7, "PBE0-D3(BJ)": -30.3, "r²SCAN-D4": -37.9, "LC-ωPBE-D3(BJ)": -27.7, "CCSD(T)": -34.3, "ωB97M-V in C-PCM": -39.2}, "energy_without_thermal_terms_by_ωB97M-V_kJ_per_mol": -17.3}, "other_saddles_or_held_points": {"about": "These are the structures' own B3LYP-D4 energies, with no thermal terms, above the reactants' complex. None is on the paths above.", "list": [{"between": ["the products' complex", "an adduct"], "is_a_saddle": true, "energy_kJ_per_mol": -20.5, "changing_bonds_ang": ["Si–N 2.28"]}, {"between": ["the products' complex", "intermediate 1"], "is_a_saddle": true, "energy_kJ_per_mol": 11.0, "changing_bonds_ang": ["Si–N 1.97", "N–H 1.20", "O–H 1.34"]}, {"between": ["intermediate 1", "an adduct"], "is_a_saddle": true, "energy_kJ_per_mol": 13.7, "changing_bonds_ang": ["O–H 1.15", "O–H 1.48", "O–H 1.05", "O–H 1.29"]}, {"between": ["intermediate 2", "an adduct"], "is_a_saddle": true, "energy_kJ_per_mol": 19.3, "changing_bonds_ang": ["O–H 1.17", "O–H 1.26"]}, {"between": ["intermediate 1", "an adduct"], "is_a_saddle": true, "energy_kJ_per_mol": 25.0, "changing_bonds_ang": ["O–H 1.17", "O–H 1.27", "O–H 1.82"]}, {"between": ["the reactants' complex", "an adduct"], "is_a_saddle": true, "energy_kJ_per_mol": 29.3, "changing_bonds_ang": ["Si–O 2.46"]}]}, "starts_in_the_search": 8771, "series": ["SiF–NHSiH₃, with F or NHSiH₃ on the centre, in which what changes is the number of NHSiH₃ groups on the centre", "Si(NHSiH₃)₂F–NHSiH₃ with each etchant"], "structures_ang": {"the separate cluster": ["F 2.335 0.497 1.567", "Si 1.005 0.212 0.675", "N 0.763 -1.472 0.594", "Si -0.725 -2.318 0.884", "N 1.253 0.856 -0.883", "Si 0.947 0.055 -2.392", "N -0.323 0.971 1.425", "Si -1.495 1.994 0.653", "H 1.566 -2.056 0.354", "H -1.124 -2.294 2.315", "H -0.524 -3.727 0.468", "H -1.836 -1.725 0.099", "H 1.613 1.810 -0.951", "H 1.922 -1.033 -2.667", "H 1.054 1.072 -3.465", "H -0.410 -0.544 -2.410", "H -0.460 0.817 2.426", "H -0.924 3.302 0.241", "H -2.584 2.236 1.629", "H -2.053 1.347 -0.560"], "the reactants' complex": ["F -1.534 2.128 -0.106", "Si -0.337 1.161 0.437", "N -1.038 -0.365 0.745", "Si -2.194 -0.767 1.973", "N 0.238 1.932 1.854", "Si 1.021 1.244 3.238", "N 0.886 1.075 -0.736", "Si 2.528 1.578 -0.529", "O -2.620 -0.973 -1.844", "O 0.519 0.019 -3.497", "O 0.523 -2.601 -0.373", "O -0.479 -2.233 -2.728", "H -0.476 -1.162 0.393", "H -3.008 -1.928 1.538", "H -1.559 -1.114 3.273", "H -3.071 0.409 2.189", "H 0.173 2.952 1.854", "H 0.168 1.301 4.454", "H 1.325 -0.173 2.935", "H 2.280 1.973 3.539", "H 0.668 0.692 -1.670", "H 2.666 3.046 -0.337", "H 3.163 0.927 0.647", "H 3.273 1.191 -1.752", "H -2.260 -0.665 -0.993", "H 0.123 -0.893 -3.263", "H -0.201 0.503 -3.927", "H 0.166 -2.504 -1.326", "H 1.433 -2.272 -0.411", "H -1.854 -1.502 -2.232", "H -0.523 -2.979 -3.342"], "saddle 1": ["F 2.386 -0.287 -0.315", "Si 0.792 0.220 -0.547", "N 1.035 1.751 0.208", "Si 2.569 2.436 0.642", "N 0.657 0.200 -2.262", "Si 0.284 -1.187 -3.215", "N 0.101 -1.155 0.207", "Si 0.957 -2.412 1.026", "O -0.372 1.175 2.907", "O -3.009 -1.800 0.700", "O -2.610 0.607 1.617", "O -1.395 1.033 -0.576", "H 0.268 2.415 0.122", "H 2.308 3.822 1.106", "H 3.216 1.683 1.745", "H 3.533 2.499 -0.488", "H 0.607 1.103 -2.733", "H 0.531 -0.859 -4.642", "H 1.138 -2.336 -2.821", "H -1.132 -1.635 -3.090", "H -0.916 -1.231 0.257", "H -0.059 -3.336 1.593", "H 1.842 -3.198 0.126", "H 1.801 -1.911 2.142", "H 0.213 1.329 2.142", "H -3.360 -1.689 -0.196", "H -2.932 -0.857 1.068", "H -1.258 0.976 2.474", "H -3.374 1.184 1.759", "H -1.893 0.566 -1.262", "H -1.930 0.895 0.306"], "intermediate 1": ["F 0.391 1.825 0.101", "Si -0.204 0.180 -0.305", "N -0.441 0.750 -1.942", "Si -0.057 2.305 -2.562", "N -1.477 0.446 0.890", "Si -1.891 1.976 1.576", "N 1.345 -0.428 0.220", "Si 2.622 0.481 0.915", "O -0.750 -1.487 -0.681", "O 0.860 -2.757 -2.479", "O -0.474 -1.238 3.116", "O -0.436 -3.356 1.244", "H -0.759 0.066 -2.625", "H 1.381 2.675 -2.455", "H -0.836 3.418 -1.957", "H -0.387 2.289 -4.017", "H -2.234 -0.236 0.886", "H -3.157 1.778 2.340", "H -0.876 2.473 2.539", "H -2.151 3.061 0.593", "H 1.480 -2.079 -2.784", "H 2.262 1.196 2.170", "H 3.229 1.488 0.003", "H 3.704 -0.484 1.268", "H -1.649 -1.541 -1.035", "H 0.277 -2.284 -1.832", "H -0.740 -0.573 2.442", "H 1.481 -1.435 0.189", "H -0.399 -2.058 2.582", "H -0.546 -2.693 0.510", "H 0.432 -3.757 1.089"], "saddle 2": ["F 0.486 1.956 1.601", "Si 0.780 0.760 0.319", "N -0.038 1.851 -0.784", "Si -0.440 3.495 -0.430", "N -0.093 -0.398 1.276", "Si -0.910 -0.094 2.757", "N 1.128 -0.522 -1.065", "Si 2.369 -1.750 -0.789", "O 2.447 0.944 0.546", "O -1.022 -1.701 -1.667", "O -0.928 -3.472 0.294", "O -2.660 0.342 -1.084", "H -0.001 1.633 -1.778", "H 0.699 4.326 0.044", "H -0.917 4.100 -1.706", "H -1.540 3.627 0.558", "H -0.240 -1.333 0.901", "H -1.578 -1.367 3.150", "H -1.973 0.944 2.670", "H -0.014 0.291 3.881", "H 2.661 1.562 1.259", "H 2.316 -2.211 0.614", "H 2.097 -2.908 -1.680", "H 3.720 -1.234 -1.108", "H -1.749 -3.358 0.793", "H -0.958 -2.032 -2.574", "H -1.947 0.970 -0.857", "H -1.012 -2.847 -0.488", "H 1.389 -0.011 -1.916", "H -2.138 -0.465 -1.351", "H 0.068 -1.097 -1.389"], "intermediate 2": ["F 0.957 0.198 2.448", "Si 0.324 0.084 0.835", "N -0.581 -1.325 1.311", "Si -0.547 -2.074 2.862", "N 1.953 -0.006 0.220", "Si 3.389 -0.093 1.170", "N -0.361 -0.171 -1.085", "Si 0.196 -1.565 -2.052", "O -1.987 2.567 -0.877", "O -3.289 0.339 -0.907", "O -0.398 1.567 0.945", "O 0.027 2.446 -2.488", "H -1.223 -1.756 0.651", "H 0.797 -2.569 3.257", "H -1.042 -1.214 3.971", "H -1.451 -3.256 2.789", "H 2.119 0.098 -0.778", "H 3.417 -1.269 2.077", "H 4.528 -0.231 0.220", "H 3.661 1.112 2.000", "H -1.397 -0.156 -1.037", "H 0.245 -2.770 -1.201", "H -0.749 -1.778 -3.174", "H 1.536 -1.235 -2.580", "H -2.394 3.399 -0.599", "H -2.879 1.273 -0.910", "H -3.722 0.247 -1.768", "H -0.769 2.615 -1.873", "H -1.013 1.940 0.235", "H -0.125 0.697 -1.602", "H 0.776 2.885 -2.060"], "saddle 3": ["F -1.122 -1.593 1.013", "Si -0.546 -0.055 0.485", "N -1.274 0.697 1.873", "Si -2.120 -0.119 3.133", "N 1.101 -0.619 0.517", "Si 1.624 -2.167 1.064", "N 0.237 1.916 -0.022", "Si 1.601 2.602 0.882", "O 0.401 -1.185 -4.175", "O -0.094 0.991 -2.776", "O -1.316 -0.045 -0.954", "O -1.289 -2.436 -2.269", "H -1.221 1.706 1.988", "H -3.354 -0.819 2.684", "H -2.536 0.921 4.115", "H -1.292 -1.114 3.864", "H 1.825 -0.073 0.055", "H 1.123 -3.314 0.259", "H 1.254 -2.430 2.479", "H 3.110 -2.184 0.972", "H -0.586 2.528 0.015", "H 1.368 2.394 2.326", "H 1.731 4.054 0.607", "H 2.825 1.902 0.437", "H 1.342 -1.381 -4.058", "H -0.657 1.615 -3.255", "H -1.357 -1.619 -1.710", "H 0.247 -0.319 -3.676", "H -0.773 0.476 -1.850", "H 0.432 1.820 -1.035", "H -0.686 -2.148 -2.988"], "the products' complex": ["F 0.259 1.134 2.727", "Si 0.071 0.425 1.251", "N -0.824 -1.029 1.467", "Si -2.539 -1.202 1.604", "N -0.971 1.571 0.492", "Si -1.559 3.090 1.067", "N 0.945 -1.683 -1.696", "Si -0.746 -1.945 -1.960", "O 3.013 -1.854 1.364", "O 1.943 0.462 -3.309", "O 1.489 0.170 0.595", "O 2.428 2.017 -1.021", "H -0.284 -1.892 1.521", "H -2.832 -2.584 2.061", "H -3.257 -0.976 0.322", "H -3.099 -0.238 2.587", "H -1.256 1.331 -0.458", "H -0.464 4.051 1.368", "H -2.423 3.673 0.010", "H -2.359 2.946 2.312", "H 1.563 -2.490 -1.795", "H -0.921 -2.473 -3.338", "H -1.430 -0.636 -1.840", "H -1.408 -2.906 -1.035", "H 3.428 -1.584 2.196", "H 2.133 1.085 -2.571", "H 1.587 -0.332 -2.840", "H 1.196 -1.158 -0.845", "H 2.439 -1.075 1.099", "H 1.817 2.767 -0.961", "H 2.061 1.334 -0.376"]}, "run_times": ["search by a learned potential (OrbMol-v2) plus a model of solvation (31 atoms): 870 s on 32 vCPUs (AMD EPYC).", "convergence of saddles, with the descents to their ends, by B3LYP-D4 in C-PCM water, in PySCF, 9 runs (31 atoms): 538 to 1,087 s each on 16 vCPUs (AMD EPYC).", "relaxation of the lowest candidates by B3LYP-D4 in C-PCM water, in PySCF, 5 runs (31 atoms): 53 to 570 s each on 16 vCPUs (AMD EPYC, Intel Xeon).", "vibrations by B3LYP-D4 in C-PCM water, in PySCF, 7 runs (31 atoms): 715 to 995 s each on 32 vCPUs (AMD EPYC).", "search by a learned potential (OrbMol-v2) plus a model of solvation, 3 runs (11 to 20 atoms): 163 to 298 s each on 16 vCPUs (AMD EPYC, Intel Xeon).", "relaxation of the lowest candidates by B3LYP-D4 in C-PCM water, in PySCF (20 atoms): 279 s on 8 vCPUs (AMD EPYC).", "vibrations by B3LYP-D4 in C-PCM water, in PySCF, 2 runs (16 to 20 atoms): 175 to 279 s each on 16 vCPUs (AMD EPYC).", "relaxation of the lowest candidates by B3LYP-D4 in C-PCM water, in PySCF, 4 runs (3 to 16 atoms): 17 to 262 s each on 4 vCPUs (AMD EPYC, Intel Xeon).", "vibrations by B3LYP-D4 in C-PCM water, in PySCF, 3 runs (3 to 11 atoms): 7 to 101 s each on 4 vCPUs (AMD EPYC).", "search by a learned potential (OrbMol-v2) plus a model of solvation, 2 runs (3 to 7 atoms): 10 to 22 s each on 4 vCPUs (AMD EPYC).", "def2-TZVPD single points in PySCF, in four functionals in SMD water, and in ωB97M-V also in C-PCM and a vacuum, 7 runs (31 atoms): 653 to 1,029 s each on 8 vCPUs (AMD EPYC, Intel Xeon).", "def2-TZVPD single points in PySCF, in four functionals in SMD water, and in ωB97M-V also in C-PCM and a vacuum, 5 runs (3 to 20 atoms): 18 to 386 s each on 4 vCPUs (AMD EPYC)."]}